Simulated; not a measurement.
{"formula": "TaVO5", "space_group": "P2_1/c", "property": "effective masses", "method": {"name": "r²SCAN without spin–orbit coupling or phonons, as the bare bands' conductivity masses, averaged over each edge's carriers at 300 K", "program": "The DFT code and BoltzTraP2 26.3.1", "known_error": "We have no test on bands as narrow as its holes', whose masses depend strongly on the functional, and whose real carriers often hop as small polarons, while in our tests the electrons' masses of 12 semiconductors were 8% off HSE06's."}, "notes": ["A carrier's mass is the harmonic mean over directions.", "The distance to the next band is the least at one k-point, among the states within 0.1 eV of the edge.", "The remaining notes are on the crystal's structure and ground state.", "In our tests on thirteen oxides of pentavalent V, the gap in r²SCAN was from 13% narrower than the measured one to 30% wider, and more often wider."], "values": {"electron_mass_mₑ": 0.82, "electron_masses_by_direction_mₑ": {"at 8° from c": 0.67, "at 8° from the normal to the bc plane": 0.75, "along b": 1.1}, "electron_density_of_states_mass_mₑ": 0.81, "effective_density_of_conduction_states_at_300_K_per_cm3": 1.8e+19, "conduction_bottom_at": "Γ", "distance_to_the_next_conduction_band_eV": 0.09, "hole_mass_mₑ": 3.2, "hole_masses_by_direction_mₑ": {"along b": 1.4, "at 3° from c": 5.1, "at 3° from the normal to the bc plane": 19}, "hole_density_of_states_mass_mₑ": 5.6, "effective_density_of_valence_states_at_300_K_per_cm3": 3.3e+20, "valence_top_at": "Γ", "distance_to_the_next_valence_band_eV": 0.0}, "structure": {"cell": {"a": 13.778, "b": 5.53, "c": 13.901, "beta": 120.34}, "sites": [["Ta", "4e", 0.0587, 0.2472, 0.3578], ["Ta", "4e", 0.4413, 0.7486, 0.7991], ["V", "4e", 0.1544, 0.7406, 0.562], ["V", "4e", 0.3457, 0.2424, 0.9076], ["O", "4e", 0.0054, 0.5197, 0.2604], ["O", "4e", 0.0768, 0.7452, 0.1268], ["O", "4e", 0.1194, 0.5251, 0.9724], ["O", "4e", 0.128, 0.0237, 0.9925], ["O", "4e", 0.2045, 0.248, 0.3654], ["O", "4e", 0.2953, 0.7425, 0.1611], ["O", "4e", 0.3749, 0.522, 0.3669], ["O", "4e", 0.378, 0.0234, 0.3509], ["O", "4e", 0.423, 0.2371, 0.5499], ["O", "4e", 0.4971, 0.0192, 0.757]], "relaxed_in": "r²SCAN", "starting_structure": "a calculated one from the Materials Project"}, "ground_state": {"method": "r²SCAN", "program": "dft", "energy_above_hull_meV_per_atom": 0, "magnetic_order": "none"}, "run_times": {"this_property": ["r²SCAN single point with band energies, 5 runs (56 atoms, 12 k-points): from 22 s (bands at 25 k-points) to 2.7 min (bands at 320 k-points) on 16 vCPUs (AMD EPYC), summing to 8.1 min.", "BoltzTraP2, band interpolation and Boltzmann transport (56 atoms, 21 bands, 247 irreducible k-points): 8 s on 4 vCPUs (AMD EPYC).", "Together these used 2.2 vCPU-hours."]}}